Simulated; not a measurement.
{"formula": "Sn3S4", "space_group": "C2/m", "property": "lattice thermal conductivity", "of": {"temperature_K": 600}, "method": {"name": "the phonons' Boltzmann equation with three-phonon, four-phonon and isotope scattering, and wave-like tunnelling between branches, on forces from r²SCAN+rVV10", "program": "The DFT code, phono3py 4.13 and FourPhonon 1.3, with our own scripts for the force constants", "known_error": "In our tests near 300 K, some in PBEsol, crystals that were too anharmonic for this method or had imaginary modes came out at 0.3 to 4 times the measured value."}, "notes": ["An element's sites are numbered in the order in which the structure lists them.", "Wavevectors q are in the reciprocal axes of the conventional cell.", "The values leave out spin–orbit coupling."], "caution": "Some of these results are doubtful; see the notes after them.", "values": {"conductivity_W_per_m_K": null}, "structure": {"cell": {"a": 15.052, "b": 3.766, "c": 6.293, "beta": 108.37}, "sites": [["Sn", "2a", 0, 0, 0], ["Sn", "4i", 0.2588, 0, 0.2745], ["S", "4i", 0.1462, 0, 0.8425], ["S", "4i", 0.4189, 0, 0.7339]], "relaxed_in": "r²SCAN+rVV10", "starting_structure": "a calculated one from the Alexandria database"}, "ground_state": {"method": "r²SCAN+rVV10", "program": "dft", "energy_above_hull_meV_per_atom": 90, "magnetic_order": "none"}, "notes_on_the_results": {"notes": ["The conductivity isn't settled, since at 600 K the calculated widths of its phonons are on average 12.0% of their frequencies, and we trust this perturbation theory only up to 8%. The fitted force constants give no imaginary phonon.", "Much of the heat would pass by tunnelling between modes, which this method overestimates in a crystal of weakly bound layers, chains or molecules. The solution itself came to 0.72 W/(m K), as a mean over directions. That and the figures below may be far off, and count as no values. In our tests, crystals that were too anharmonic mostly came out at 0.4 to 0.9 times their measured conductivities, but CuI at 4 times. The force constants were fitted to the forces in 206 randomly displaced supercells, with Born charges found by perturbation theory with r²SCAN.", "By direction, the solution came to 0.69 W/(m K) along a, 1.10 along b and 0.41 along c, and its principal values are 0.38, 0.69 and 1.10. The lowest lies 1° from the normal to a and b. The lowest isn't settled, since much of it is tunnelling between modes, which this method overestimates across weakly bound layers or chains.", "The heat capacity is 1.69 MJ/(m³ K). In displacements as large as classical thermal motion's, the cubic forces are 29% of the harmonic ones. The strongest bonds set that figure, which says little of a loosely held atom. Over all the modes, most of which carry little heat, the phonons' widths are on average 12.0% of their frequencies. Four-phonon collisions make 28% of the scattering of those that carry the heat.", "Half of the heat is carried by phonons below 49 cm⁻¹, and nine tenths below 159, in a spectrum that reaches 327. Half is carried by free paths of over 2.5 nm, in modes that hold 2.4% of the heat capacity. Half is carried by phonons that are faster than 1.9 km/s, and half by those that live longer than 1.4 ps. These medians follow whichever modes still carry the heat, so more scattering can raise them.", "By frequency, in steps of 25 cm⁻¹ from zero, the shares of the heat are 27, 24, 15, 11, 7, 5, 1, 1, 2 and 2%, with 4% above 250. By branch, counted from the lowest at each wavevector, the first 6 carry 12, 25, 18, 5, 5 and 7%, and the other 15 together 28%.", "These are the 8 modes with the largest shares of the heat on this mesh of 1,530 wavevectors, each with its number of equivalent wavevectors, its frequency, speed and lifetime, and their joint share: branch 2 at q = (1/5, 0, 0), ×2, 11 cm⁻¹, 2.5 km/s, 75 ps, 4.5%; branch 2 at q = (0, 1/17, 0), ×2, 14 cm⁻¹, 2.6 km/s, 34 ps, 2.9%; branch 3 at q = (0, 1/17, 0), ×2, 25 cm⁻¹, 4.7 km/s, 7.2 ps, 1.9%; branch 3 at q = (0, 1/17, 1/9), ×4, 30 cm⁻¹, 4.0 km/s, 4.8 ps, 1.7%; branch 3 at q = (1/5, 1/17, 0), ×4, 31 cm⁻¹, 4.2 km/s, 4.6 ps, 1.6%; branch 2 at q = (1/5, 0, −1/9), ×2, 16 cm⁻¹, 2.5 km/s, 19 ps, 1.6%; branch 3 at q = (1/5, 0, 0), ×2, 19 cm⁻¹, 4.0 km/s, 9.8 ps, 1.5%; branch 1 at q = (0, 1/17, 0), ×2, 10 cm⁻¹, 1.9 km/s, 33 ps, 1.4%. The modes nearest Γ also stand for the longer waves that the mesh misses, so their shares, and those of the lowest frequencies, depend on the mesh. The four-phonon rates are sampled at random, so the lifetime and share of a mode that is scattered mostly that way can be far off.", "It would be 31% higher without four-phonon scattering, the same with one isotope of each element, and the same by relaxation times, which treat every collision as resisting the flow. Tunnelling between modes gives 33% of it, or 0.24 W/(m K), which is left out of the shares of the heat above. Our own correction for the longest sound waves, which phono3py's mesh samples poorly, gives 7% of the conductivity. In grains of 100 nm, whose walls scatter every phonon, it is 0.66 W/(m K), or 92% as much. Of the heat in those grains, tunnelling aside, half is carried below 56 cm⁻¹ and nine tenths below 194, and the lowest three branches carry 50%. Tunnelling isn't calculated again for the mean values without four-phonon scattering, with one isotope of each element and in grains, but is held at 0.24 W/(m K).", "By the fitted force constants, the lowest optical mode at Γ is 48 cm⁻¹, moving the atoms mostly along b, with 83% of its kinetic energy on Sn (46% on Sn1 and 37% on Sn2) and 17% on S (15% on S2); and the lowest mode of the waves that double the cell, at q = (0, 0, 1/2), is 26 cm⁻¹, moving the atoms mostly along a, with 79% of its kinetic energy on Sn (51% on Sn2 and 28% on Sn1) and 21% on S (12% on S1). Under 40 cm⁻¹ the fit can be off by tens of cm⁻¹, and can hide a weak instability.", "At 600 K its phonons are strongly damped. Heat then also shifts their frequencies, which is left out, and can change the value by a third or more.", "A separate calculation of its harmonic spectrum, by frozen waves, found no imaginary mode at its own wavevectors.", "The remaining notes are on the crystal's structure and ground state.", "In r²SCAN+rVV10, a gap as narrow as this crystal's is often half the real one, or less."]}, "run_times": {"this_property": ["Drawing of randomly displaced supercells: 1 s on 4 vCPUs (AMD EPYC).", "r²SCAN+rVV10 single point, 164 runs: from 7 s (21 atoms, 18 k-points) to 19 s (35 atoms, 24 k-points) on 16 vCPUs (AMD EPYC), summing to 27 min.", "r²SCAN+rVV10 single point, 46 runs: from 15 s (21 atoms, 12 k-points) to 27 s (21 atoms, 15 k-points) on 4 vCPUs (AMD EPYC), summing to 15 min.", "r²SCAN DFPT permittivity and Born charges with their ground state (7 atoms, 225 k-points, 450-point k-mesh for the density and further k-points of its own for the field's response): 4.0 min on 4 vCPUs (Intel Xeon Platinum 8488C).", "phono3py and FourPhonon, phonon Boltzmann transport with three-phonon scattering and randomly sampled four-phonon processes, after a fit of force constants to given forces (7 atoms, 1,530 three-phonon q-points): 7.3 min on 16 vCPUs (AMD EPYC).", "Together these used 10 vCPU-hours."]}}